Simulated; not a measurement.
{"subject": "Diffusion of one Si adatom on bare θ-TaN(0001), ending in Ta", "series": ["Adatoms on bare θ-TaN(0001), ending in Ta, in which the adatom changes", "Si adatoms on bare faces of compounds and semiconductors, in which the substrate changes"], "substrate": "The cell has Ta₄₈N₃₆ and one adatom, in 10.15 × 10.15 Å at 120°, and is 24.1 Å high. The slab was cut from the bulk crystal, with 7 atomic layers, and Ta outermost on both sides. The lowest 3 are held at the bulk's places. Its lattice constants are r²SCAN+rVV10's. θ-TaN has the structure of WC, and isn't the usual hexagonal phase, ε. Barrier films are mostly cubic or amorphous. The clean slab was relaxed in each semilocal method, also from one random shake, which found nothing lower by over 0.02 eV.", "method": {"rev-vdW-DF2": "Plane-wave PAW in the DFT code, with a cutoff of 510 eV (the middle of a smooth one), 3 × 3 k-points centred on Γ, Gaussian smearing of 0.15 eV extrapolated to zero, and a dipole correction. Sites and saddles were run without spin, unless a test of each found a lower magnetic state. Each site and saddle is converged to 0.03 eV/Å on DFT's own forces, and each saddle's DFT curvature along its path is negative or nearly zero, unless a doubt says otherwise. Forces had an SCF tolerance of 1e-6 eV an atom, which is looser than the default. Each energy had the default, and the program's search for lower electronic states. In a magnetic slab that search keeps the order of the slab's moments.", "r²SCAN+rVV10": "Converged in the same way in the same cell, with a cutoff of 510 eV. Its points began at rev-vdW-DF2's, and it had no search of its own for other sites or paths.", "RPBE": "Converged in the same way in the same cell, with a cutoff of 510 eV. Its points began at rev-vdW-DF2's, and it had no search of its own for other sites or paths.", "search": "The learned potential PET-MAD-S v1.6.0 and then PET-OMAD-S v1.0.0, corrected to this case's 20 rev-vdW-DF2 points, proposed the structures. From 6 unlike places it found 2 sites and traced 2 paths between sites. Exchange with the surface's atoms isn't covered. Every energy here is DFT's, but which sites a saddle joins, and the stability of each point in other directions, rest on that corrected potential.", "left_out": "The energies have no zero-point or thermal part, and no spin–orbit coupling. The cell is neutral, and the surface has no defects but those named."}, "known_errors": ["Against 87 measured barriers on flat faces, mostly of metals, r²SCAN+rVV10's median error is 26% (0.08 eV), more often too high than too low, which misses our mark of 20%. Between cases that share an adatom or a substrate and differ by over 0.1 eV, it has the right order in 169 of 186 pairs, with a mean error of 47% of the mean difference. The measurements have errors too, and those of different laboratories sometimes differ severalfold. Only 9 of them aren't on metals (Ge(001), Si(001), TiO2(110), graphene), and there the median error is 31% (0.09 eV), or 26% in PBEsol.", "Against 26 measured adsorption energies of metal atoms, nearly all on metals, r²SCAN+rVV10's median error is 26% (0.53 eV; always guessing the measured median gives 15%), and it binds too strongly in 21. That misses our mark of 10%.", "A harder search from other starts, begun on another potential, was made for 19 random cases of this sort (4 slower ones, on the less symmetric faces above all, had not ended, and may do worse). It changed 1 of 18 barriers by over 0.03 eV (+0.12 eV), and 3 more had a value in only one of the searches. Rearranged structures are only met by chance, and it met one over 0.1 eV below the usual search's lowest in 4 of those cases. In one its lowest site was 0.1 eV (3%) lower.", "Thicker or wider slabs of this sort weren't tried with an adatom."], "meanings": "An adsorption energy is from the clean slab and the free atom, and is negative where the atom binds. A barrier for hopping is the highest saddle on the lowest route that was found from the adatom's lowest site to a copy of it, less that site's energy. A structure counts as rearranged, and not as a site, if an atom of the slab has left its place, or if the adatom lies over 2 Å below where it would touch the slab from above (by covalent radii).", "doubts": ["Some of these results are doubtful; see the notes after them."], "energies_eV": {"barrier for hopping, in the easiest direction": {"rev-vdW-DF2": 0.421, "r²SCAN+rVV10": 0.316, "RPBE": 0.388}, "adsorption energy": {"rev-vdW-DF2": -5.42, "r²SCAN+rVV10": -5.656, "RPBE": -5.022}}, "agreement_between_methods": ["The barrier for hopping spans 0.105 eV among these 3 methods, or 28% of their mean size.", "The adsorption energy spans 0.634 eV among these 3 methods, or 12% of their mean size.", "They agree on the sign of each energy that more than one of them gives."], "rates_per_second": {"about": "At 25, 100, 250 and 400 °C, for crossing one copy of that saddle from the site that its barrier counts from, by transition-state theory with no tunnelling or recrossing. Every method takes rev-vdW-DF2's prefactors, which treat the adatom alone, on a held slab, as a quantum harmonic oscillator. The prefactors haven't been checked against measurements, and an error of 0.1 eV in a barrier changes a rate 49-fold at 25 °C and 5.6-fold at 400 °C.", "hopping, in the easiest direction": {"prefactor": "5.1e12, 5.1e12, 5.0e12, 5.0e12 (from vibrations of 5.3, 5.3 and 9.3 THz at the site, and 6.2 and 8.5 THz across the saddle)", "rev-vdW-DF2": "3.9e5, 1.0e7, 4.4e8, 3.5e9", "r²SCAN+rVV10": "2.3e7, 2.7e8, 4.5e9, 2.2e10", "RPBE": "1.4e6, 2.9e7, 9.2e8, 6.2e9", "fastest_over_slowest": "60, 26, 10, 6.1"}}, "routes_in_rev-vdW-DF2": {"barrier for hopping, in the easiest direction": "Routes of this height span the whole plane. On the corrected potential one of them has 2 moves, of 1.7 and 1.7 Å, and advances by (0.0, -2.9) Å."}, "sites_and_saddles_in_rev-vdW-DF2": {"lowest site": {"nearest_neighbours_A": "3 Ta at 2.58", "height_over_the_clean_slab's_outermost_atom_A": 1.94, "most_displaced_atom_of_the_slab": "Ta, by 0.04 Å", "adatom's_Bader_charge_e": -0.62, "adatom's_Hirshfeld_moment_muB": 0.0, "change_in_the_work_function_eV": 0.03, "atoms_around_the_adatom_A": "Si 0.00 0.00 0.00; Ta 1.72 0.00 -1.92; Ta -0.86 1.49 -1.92; Ta -0.86 -1.49 -1.92; N 0.00 0.00 -3.38; Ta 1.68 2.91 -1.93; Ta 1.68 -2.91 -1.93; Ta -3.36 0.00 -1.93"}, "saddle of the hop": {"energy_over_the_lowest_site_eV": 0.421, "nearest_neighbours_A": "2 Ta at 2.53, 1 Ta at 2.86", "height_over_the_clean_slab's_outermost_atom_A": 1.97, "most_displaced_atom_of_the_slab": "Ta, by 0.06 Å", "adatom's_Bader_charge_e": -0.62, "adatom's_Hirshfeld_moment_muB": 0.0, "change_in_the_work_function_eV": -0.03, "adatom's_rough_share_of_the_motion_along_the_path": 0.94, "atoms_around_the_adatom_A": "Si 0.00 0.00 0.00; Ta 0.42 -1.53 -1.97; Ta 0.42 1.53 -1.97; Ta -2.11 0.00 -1.93; Ta 2.94 0.00 -1.95; N 1.26 0.00 -3.42; N -1.28 -1.47 -3.43; N -1.28 1.47 -3.43; Ta -2.13 2.94 -1.97; Ta -2.13 -2.94 -1.97"}, "other site 1": {"energy_over_the_lowest_site_eV": 0.375, "nearest_neighbours_A": "3 Ta at 2.62", "height_over_the_clean_slab's_outermost_atom_A": 1.99, "most_displaced_atom_of_the_slab": "Ta, by 0.03 Å", "adatom's_Bader_charge_e": -0.64, "adatom's_Hirshfeld_moment_muB": 0.0, "change_in_the_work_function_eV": -0.04, "atoms_around_the_adatom_A": "Si 0.00 0.00 0.00; Ta -1.72 0.00 -1.98; Ta 0.86 -1.49 -1.98; Ta 0.86 1.49 -1.98; N -0.85 -1.47 -3.45; N -0.85 1.47 -3.45; N 1.70 0.00 -3.45; Ta -1.69 -2.93 -1.99; Ta -1.69 2.93 -1.99; Ta 3.39 0.00 -1.99"}}, "clean_surface": {"work_function_eV": {"rev-vdW-DF2": 5.22, "r²SCAN+rVV10": 5.22, "RPBE": 4.92}, "top_layer's_d_band_centre_from_the_Fermi_level_eV": {"rev-vdW-DF2": {"Ta": 1.27}}, "largest_Hirshfeld_moment_of_an_atom_muB": {"rev-vdW-DF2": 0.0, "r²SCAN+rVV10": 0.32, "RPBE": 0.0}}, "free_atom": {"moment_muB": {"rev-vdW-DF2": 2.0, "r²SCAN+rVV10": 2.0, "RPBE": 2.0}}, "notes_on_the_results": {"doubts": ["For the clean slab, the program warned in r²SCAN+rVV10 that a lower magnetic order may exist.", "For the clean slab, the program warned in r²SCAN+rVV10 that it couldn't confirm the electronic state as the lowest.", "The clean slab is magnetic in r²SCAN+rVV10 (up to 0.32 μB on an atom), but not in rev-vdW-DF2 and RPBE. That magnetism may be an error of the functional, which its values then carry."]}, "run_times": ["r²SCAN+rVV10 relaxation of a clean slab (84 atoms): 3,736 s on 16 vCPUs (AMD EPYC).", "rev-vdW-DF2 relaxation of a clean slab, 2 runs (84 atoms): 76 to 416 s each on 16 vCPUs (AMD EPYC).", "search for sites and paths on the learned potential PET-MAD-S v1.6.0 (85 atoms): 433 s on 8 vCPUs (AMD EPYC).", "rev-vdW-DF2 single points that steer the search in the DFT code, 3 runs (85 atoms): 50 to 235 s each on 16 vCPUs (AMD EPYC, Intel Xeon 6975P-C).", "search for sites and paths on the learned potential PET-OMAD-S v1.0.0, corrected to the DFT points so far, 4 runs (85 atoms): 91 to 319 s each on 8 vCPUs (AMD EPYC).", "rev-vdW-DF2 points that settle a minimum, and its search for lower states, in the DFT code, 2 runs (85 atoms): 536 to 1,315 s each on 16 vCPUs (AMD EPYC, Intel Xeon).", "rev-vdW-DF2 points that settle a saddle, and its search for lower states, in the DFT code (85 atoms): 3,173 s on 16 vCPUs (Intel Xeon Platinum 8488C).", "rev-vdW-DF2 single point of a clean slab, with the search for lower states, in the DFT code (84 atoms): 363 s on 16 vCPUs (AMD EPYC).", "rev-vdW-DF2 states of a free atom in the DFT code (1 atoms): 146 s on 8 vCPUs (AMD EPYC).", "rev-vdW-DF2 single points for the adatom's vibrations in the DFT code, 2 runs (85 atoms): 257 to 470 s each on 16 vCPUs (AMD EPYC).", "r²SCAN+rVV10 single point of a clean slab, with the search for lower states, in the DFT code (84 atoms): 2,567 s on 16 vCPUs (AMD EPYC).", "r²SCAN+rVV10 states of a free atom in the DFT code (1 atoms): 153 s on 8 vCPUs (AMD EPYC).", "r²SCAN+rVV10 points that settle a minimum, and its search for lower states, in the DFT code (85 atoms): 4,100 s on 16 vCPUs (Intel Xeon).", "r²SCAN+rVV10 points that settle a saddle, and its search for lower states, in the DFT code (85 atoms): 7,080 s on 16 vCPUs (AMD EPYC).", "RPBE relaxation of a clean slab, 2 runs (84 atoms): 134 to 441 s each on 16 vCPUs (AMD EPYC).", "RPBE single point of a clean slab, with the search for lower states, in the DFT code (84 atoms): 514 s on 16 vCPUs (AMD EPYC).", "RPBE states of a free atom in the DFT code (1 atoms): 94 s on 8 vCPUs (AMD EPYC 9755).", "RPBE points that settle a minimum, and its search for lower states, in the DFT code (85 atoms): 1,343 s on 16 vCPUs (Intel Xeon Platinum 8488C).", "RPBE points that settle a saddle, and its search for lower states, in the DFT code (85 atoms): 3,166 s on 16 vCPUs (Intel Xeon)."]}